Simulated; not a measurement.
{"formula": "ScCo4Ru", "space_group": "F-43m", "property": "relaxed structure and formation energy", "method": {"name": "r²SCAN", "program": "dft", "known_error": "On magnetic metals in our tests, it missed measured formation enthalpies by 0.08 eV per atom and volumes by 2% on average. Its competing phases and elements may have used any of our builds. Put on one zero, their energies agreed within 0.13 meV per atom in nine of ten, but about one magnetic run in fifty ended in another state."}, "notes": ["A learned potential took the relaxation's first steps, and DFT finished it. No distortion of lower symmetry was looked for, except any that an order of spins or orbitals brings, so the crystal may be unstable against one.", "The hull is built from a list of measured and predicted phases of these elements, in the same method. Most of those were relaxed by a learned potential and then loosely by DFT, which in a few left the potential's cell as it was.", "In our tests the cohesive energies of 22 transition metals missed by 0.4 eV per atom on average, and a compound carries its elements' errors in proportion.", "The states at the Fermi level are averaged over about 0.1 eV.", "The formation energy is relative to hcp Sc (ferromagnetic in r²SCAN, unlike the real metal; the moments lower that metal by about 40 meV per Sc atom), ferromagnetic fcc Co (lower in r²SCAN than its usual form) and hcp Ru.", "Our list of phases has no other structure of this formula, so none was compared.", "r²SCAN puts the magnetic metals Cr, Fe and Co too low in energy beside many of their compounds, so one that has been made can seem unstable, most of all where that element is among its competing phases. In our tests, the formation energies of CoSb, Co₂P, Zr₂Co, HfCo₂, FeGe, FeSi and Cr₃Si lay about 0.1 to 0.2 eV per atom above measured ones, but those of Pt's alloys with Cr or Fe (CrPt₃, FePt, FePt₃ and Fe₃Pt) lay about as far below.", "The calculation leaves out spin–orbit coupling, which is strong on Ru, and can change or remove the moments, and with them the order and any gap.", "r²SCAN can give a metal moments that are too large, or that the real one lacks, and can choose the wrong order."], "structure": {"cell": {"a": 6.745}, "sites": [["Sc", "4a", 0, 0, 0], ["Co", "16e", 0.6255, 0.6255, 0.6255], ["Ru", "4c", 0.25, 0.25, 0.25]], "relaxed_in": "r²SCAN", "before_relaxation": {"source": "a calculated one from the Alexandria database", "space_group": "F-43m", "cell": {"a": 6.768}, "sites": [["Sc", "4a", 0, 0, 0], ["Co", "16e", 0.6254, 0.6254, 0.6254], ["Ru", "4c", 0.25, 0.25, 0.25]]}}, "values": {"formation_energy_eV_per_atom": -0.144, "energy_above_hull_meV_per_atom": 42, "cohesive_energy_eV_per_atom": 5.02, "band_gap_eV": 0.0, "states_at_fermi_level_per_eV_per_atom": 0.58, "unenhanced_sommerfeld_coefficient_mJ_per_K2_per_mol_of_atoms": 1.37, "density_g_per_cm3": 8.26, "volume_Å3_per_atom": 12.79, "magnetic_order": "ferromagnetic", "kind_of_order_is_decided_in_this_method": true, "net_moment_μB_per_formula_unit": 8.04, "dimensions_of_bonding": 3, "is_polar": false, "nearest_neighbours_Å": {"Co–Co": 2.38, "Co–Ru": 2.8, "Sc–Co": 2.8}, "neighbours": {"Sc": "12 Co at 2.80 Å and 4 Ru at 2.92 Å", "Co": "6 Co (3 at 2.38 and 3 at 2.39 Å), 3 Sc at 2.80 Å and 3 Ru at 2.80 Å [icosahedron]", "Ru": "12 Co at 2.80 Å and 4 Sc at 2.92 Å"}, "lowest_mixture_of_other_formulas": [{"formula": "Co", "share_of_atoms": 0.667}, {"formula": "ScRu", "space_group": "Pm-3m", "share_of_atoms": 0.333, "formation_energy_eV_per_atom": -0.559, "structure_is_from": "the Materials Project"}], "energy_above_that_mixture_meV_per_atom": 42}, "run_times": {"relaxation_and_ground_state": ["The learned potential PET-OMat, first guess at the structure, which DFT may not use (6 atoms): 10 s on 4 vCPUs (AMD EPYC).", "r²SCAN single point, 2 runs (6 atoms, spin-polarised): 8 s (5×5×5 k-mesh) and 22 s (8×8×8 k-mesh, light settings) on 4 vCPUs (AMD EPYC).", "r²SCAN relaxation (6 atoms, 8×8×8 k-mesh, spin-polarised, 6 steps): 20 s on 4 vCPUs (AMD EPYC).", "r²SCAN relaxation, 4 runs (spin-polarised): from 9 s (6 atoms, 8×8×8 k-mesh, 2 steps) to 28 s (12 atoms, 256 k-points, 7 steps) on 16 vCPUs (AMD EPYC), summing to 77 s.", "r²SCAN single point, 10 runs: from 4 s (6 atoms, 8×8×8 k-mesh, light settings) to 42 s (12 atoms, 256 k-points, spin-polarised, light settings) on 4 vCPUs, summing to 4.0 min.", "r²SCAN single point, 3 runs (12 atoms, spin-polarised): from 13 s to 30 s (both of those: 256 k-points, light settings) on 16 vCPUs (AMD EPYC), summing to 61 s.", "r²SCAN single point with band energies (6 atoms, 11×11×11 k-mesh, bands at 108 k-points, spin-polarised): 30 s on 4 vCPUs (AMD EPYC).", "Together these used 59 vCPU-minutes."]}}